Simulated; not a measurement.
{"formula": "LiBaAlBi2", "space_group": "I-4m2", "property": "electric field gradients and quadrupole couplings", "method": {"name": "r²SCAN+rVV10", "program": "dft", "known_error": "In our tests on 74 crystals, 83 quadrupole couplings of various elements lay typically 10% from the measured ones, and within 25% four times in five, though small ones can be far off."}, "notes": ["The gradients are for atoms at rest. Vzz is the tensor's principal value of largest size. A coupling is the size of eQVzz/h, for the isotope's tabulated quadrupole moment Q (Stone, IAEA, INDC(NDS)-0833, 2021, and for Bi arXiv:2503.19488). The gradients are calculated with harder PAW data than usual, which can change the gradients at elements other than Bi by about a tenth.", "Spin–orbit coupling is left out, which can move the gradients at and beside Bi. In our tests it moved some heavy elements' by next to nothing, and Bi's in Bi₂Se₃ by over half.", "The remaining notes are on the crystal's structure and ground state.", "Without spin–orbit coupling, the gap in r²SCAN+rVV10 of a compound of Pb, Bi or Po can be far wider than the real one, as it is in PbTe and Bi₂Te₃.", "With spin–orbit coupling a gap in r²SCAN+rVV10 is usually too narrow, so it needn't be nearer the real one than the gap without."], "values": {"sites": {"Li": {"Vzz_1e21_V_per_m2": -0.025, "asymmetry": 0.0, "isotope": "7Li", "quadrupole_coupling_size_MHz": 0.024, "highest_NQR_line_MHz": 0.012}, "Ba": {"Vzz_1e21_V_per_m2": 0.47, "asymmetry": 0.0, "isotope": "137Ba", "quadrupole_coupling_size_MHz": 2.66, "highest_NQR_line_MHz": 1.33}, "Al": {"Vzz_1e21_V_per_m2": 0.39, "asymmetry": 0.0, "isotope": "27Al", "quadrupole_coupling_size_MHz": 1.37, "highest_NQR_line_MHz": 0.411}, "Bi": {"Vzz_1e21_V_per_m2": -49.3, "asymmetry": 0.29, "Vzz_axis": "at right angles to c", "isotope": "209Bi", "quadrupole_coupling_size_MHz": 503, "highest_NQR_line_MHz": 83.3}}}, "structure": {"cell": {"a": 4.481, "c": 14.661}, "sites": [["Li", "2a", 0, 0, 0], ["Ba", "2c", 0, 0.5, 0.25], ["Al", "2b", 0, 0, 0.5], ["Bi", "4f", 0, 0.5, 0.6187]], "relaxed_in": "r²SCAN+rVV10", "starting_structure": "a guess, made by putting other elements into another crystal's structure, and relaxing or resizing it with learned potentials"}, "ground_state": {"method": "r²SCAN+rVV10", "program": "dft", "energy_above_hull_meV_per_atom": 0, "magnetic_order": "none"}, "notes_on_the_results": {"notes": ["By Löwdin's projections, Bi's p orbital along the axis of Vzz holds 1.49 electrons, and the two across it 1.19 each on average. These counts move charge from anions to cations, so they compare only between sites with like neighbours, and to about 0.03 electron. In our tests such counts followed large changes of a gradient, but not always those of about 10%."]}, "run_times": {"this_property": ["r²SCAN+rVV10 single point with electric field gradients (5 atoms, 243 k-points, 800 eV cutoff): 41 s on 4 vCPUs (Intel Xeon).", "r²SCAN+rVV10 single point (5 atoms, 243 k-points): 18 s on 4 vCPUs (Intel Xeon).", "Together these used 3.9 vCPU-minutes."]}}